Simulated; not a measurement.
{"formula": "Sc3CrC3", "space_group": "Cmcm", "property": "orbital make-up of the electronic states", "method": {"name": "r²SCAN, with Löwdin's projections of the states", "program": "our DFT code", "known_error": "In our tests on 61 crystals, our DFT code and VASP agreed within 0.05 eV on a centre and 1 point on a share nine times in ten, but another choice of orbitals often changes a share by 10 to 60% of itself, and typically moves a centre by 0.1 eV, or by 0.3 for an early metal's d and 0.7 for a metal's p."}, "notes": ["Our DFT code projects the states on free atoms' orbitals, made orthogonal by Löwdin's method, and our own script averages over energy, so counts and shares are approximate.", "A shell's centre is the mean energy of the middle 80% of its filled states, over all its element's atoms, and its marks are the means around their 10% and 90% points. Its count includes its share of the bonds, so a formally empty shell has one too.", "Energies are from the Fermi level, and states are counted down to −17 eV. A shell may have gaps between its marks, so its centre is a mean and needn't be a level. Weight in a distant band can pull a mark far out, and the centre too.", "Densities of states are of both spins, and are converged to about 5%, except beside narrow peaks and in dips. Those at the Fermi level are averaged over about 0.1 eV, so beside a steep edge they take in its tail.", "The rest of the states lies in shells that aren't named, such as most elements' outer s, or in no orbital, as between the atoms. Most metals' empty p shells aren't projected on, so their neighbours' counts and shares take in part of that weight.", "The d shell of Sc is wide enough to take in part of the neighbours' states, so its weight in the filled states and at the Fermi level can be too high.", "The remaining notes are on the crystal's structure and ground state.", "r²SCAN puts the magnetic metals Cr, Fe and Co too low in energy beside many of their compounds, so one that has been made can seem unstable, most of all where that element is among its competing phases."], "caution": "The crystal's structure or ground state is in some doubt; see the notes after the results.", "values": {"filled_shells": {"Sc 3d": {"electrons_per_atom": 1.7, "centre_eV": null, "lower_mark_eV": null, "upper_mark_eV": -0.6}, "Cr 3d": {"electrons_per_atom": 5.0, "centre_eV": -2.66, "lower_mark_eV": null, "upper_mark_eV": -1.0}, "C 2p": {"electrons_per_atom": 3.4, "centre_eV": -2.77, "lower_mark_eV": -4.3, "upper_mark_eV": -1.5}}, "states_at_the_fermi_level_per_eV_per_atom": 0.34, "mean_states_per_eV_per_atom_in_ranges_from_the_fermi_level": {"−1.5 to 0 eV": 0.35, "−0.3 to 0 eV": 0.36, "0 to 0.3 eV": 0.41, "0 to 1.5 eV": 0.5}, "shares_at_the_fermi_level_percent": {"Sc 3d": 61, "Cr 3d": 24, "C 2p": 9, "the rest": 6}, "states_at_the_fermi_level_per_eV_per_atom_of_its_element": {"Sc 3d": 0.49, "Cr 3d": 0.57, "C 2p": 0.07}}, "structure": {"cell": {"a": 8.172, "b": 9.719, "c": 4.714}, "sites": [["Sc", "4c", 0, 0.1101, 0.25], ["Sc", "8g", 0.2187, 0.3816, 0.25], ["Cr", "4c", 0, 0.6918, 0.25], ["C", "4c", 0, 0.8775, 0.25], ["C", "8g", 0.207, 0.622, 0.25]], "relaxed_in": "r²SCAN", "starting_structure": "a calculated one from the Alexandria database"}, "ground_state": {"method": "r²SCAN", "program": "our DFT code", "energy_above_hull_meV_per_atom": 20, "magnetic_order": "ferromagnetic", "kind_of_order_is_decided_in_this_method": false}, "notes_on_the_results": {"notes": ["Part of Sc 3d lies far down, among the s bands, which pull its lower mark down to −8.1 eV, and can pull its centre too, which comes out at −2.65 eV, so neither is given as a value.", "Part of Cr 3d lies far down, among the s bands, which pull its lower mark down to −6.1 eV, so that isn't given as a value.", "Within 1.5 eV of the Fermi level the density of states, per eV and atom and averaged over about 0.1 eV, is highest (0.72) at the lower end of that range. Within 1.5 eV of the Fermi level it is lowest (0.049) at −0.65 eV.", "The remaining notes are on the crystal's structure and ground state.", "The magnetic order is undecided, since the lowest states are too close to rank with confidence. DFT often gives a metal weak moments that the real one lacks, so this one's may not be real."]}, "run_times": {"this_property": ["Our DFT code, r²SCAN single point with density of states (14 atoms, 288 k-points, 1,694-point k-mesh for the density of states, spin-polarised): 82 s on 16 vCPUs (AMD EPYC)."]}}